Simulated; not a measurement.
{"formula": "La3ZnO6", "space_group": "Cmc2_1", "property": "dielectric response", "method": {"name": "PBEsol perturbation theory, at 0 K", "program": "dft", "known_error": "In our tests of PBEsol on magnetic insulators, nearly all with a U, the electronic permittivity was typically 17% above the measured one (17 crystals, whose mean errors ran from 5 to 40%), and the static one typically 15% off, mostly too high, and at worst by about 43% (19, many measured at room temperature)."}, "notes": ["HSE06, or a U, can also open a gap in a crystal that is really a metal, and an insulator's response then doesn't apply to it.", "The remaining notes are on the crystal's structure and ground state.", "r²SCAN can give a metal moments that are too large, or that the real one lacks, and can choose the wrong order."], "caution": "Some of these results are doubtful; see the notes after them.", "structure": {"cell": {"a": 9.515, "b": 11.753, "c": 5.7}, "sites": [["La", "4a", 0, 0.106, 0], ["La", "8b", 0.1978, 0.389, 0.0403], ["Zn", "4a", 0, 0.3054, 0.5737], ["O", "4a", 0, 0.2892, 0.2422], ["O", "4a", 0, 0.4629, 0.7069], ["O", "8b", 0.1551, 0.2393, 0.7533], ["O", "8b", 0.1574, 0.0118, 0.2729]], "relaxed_in": "r²SCAN", "starting_structure": "a calculated one from the Alexandria database"}, "values": {"static_permittivity": null, "electronic_permittivity": null, "ionic_permittivity": null, "refractive_index": null, "principal_refractive_indices": null, "birefringence": null, "reflectance_below_the_gap": null, "electronic_polarisability_Å3_per_formula_unit": null, "static_permittivity_tensor": null, "electronic_permittivity_tensor": null, "born_charges_e": null, "infrared_active_frequencies_cm-1": null, "permittivity_that_each_adds": null, "other_optical_frequencies_cm-1": null, "highest_polar_longitudinal_frequency_cm-1": null}, "ground_state": {"method": "r²SCAN", "program": "dft", "energy_above_hull_meV_per_atom": 89, "magnetic_order": "ferromagnetic"}, "notes_on_the_results": {"notes": ["No permittivity is given. In r²SCAN the gap is under 0.3 eV, so the crystal was relaxed again in PBEsol. These results are for that crystal, and the structure that is given is the one from which it began. The new cell is 2.9% smaller. In PBEsol the crystal has no gap, so it screens a steady field completely.", "The crystal has no gap in r²SCAN, and a separate run found one of 0.72 eV in HSE06.", "The remaining notes are on the crystal's structure and ground state.", "The crystal's carriers and moments are those of holes in its anions' p bands. A functional without exact exchange spreads such holes too far, and so can a hybrid on the same symmetric structure. A real crystal would probably trap them, on single anions or in bonds between two, and not be a magnetic metal."]}, "run_times": {"this_property": ["PBEsol single point (20 atoms, 32 k-points, spin-polarised): 23 s on 4 vCPUs (AMD EPYC).", "PBEsol single point (20 atoms, 288 k-points, spin-polarised): 36 s on 16 vCPUs (AMD EPYC).", "PBEsol relaxation (20 atoms, 120 k-points, spin-polarised, 6 steps): 31 s on 16 vCPUs (AMD EPYC).", "PBEsol single point with band energies, 3 runs (20 atoms, 288 k-points, spin-polarised): from 45 s (bands at 11 k-points) to 85 s (bands at 150 k-points) on 16 vCPUs (AMD EPYC), summing to 3.0 min.", "Together these used 68 vCPU-minutes."]}}